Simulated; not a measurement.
{"formula": "Ti8GaGe2", "space_group": "C2/m", "property": "altermagnetism and spin splitting", "method": {"name": "r²SCAN", "program": "dft", "known_error": "Its classing of a given order agreed with a second analysis for all 137 antiferromagnets in our tests, so it is as sure as the calculated order and structure."}, "notes": ["The remaining notes are on the crystal's structure and ground state.", "r²SCAN can give a metal moments that are too large, or that the real one lacks, and can choose the wrong order."], "structure": {"cell": {"a": 14.525, "b": 4.006, "c": 6.839, "beta": 114.15}, "sites": [["Ti", "4i", 0.0885, 0, 0.4509], ["Ti", "4i", 0.1763, 0, 0.9166], ["Ti", "4i", 0.3401, 0, 0.7618], ["Ti", "4i", 0.4605, 0, 0.2404], ["Ga", "2a", 0, 0, 0], ["Ge", "4i", 0.2955, 0, 0.3334]], "relaxed_in": "r²SCAN", "starting_structure": "a calculated one from the Alexandria database"}, "values": {"is_altermagnet": false, "largest_spin_moment_within_a_sphere_μB": 0.64}, "ground_state": {"method": "r²SCAN", "program": "dft", "energy_above_hull_meV_per_atom": 76, "magnetic_order": "antiferromagnetic"}, "notes_on_the_results": {"notes": ["In the calculated order, spins are parallel out to 2.81 Å, and opposed in all of the Ti3–Ti4 pairs at 2.90 Å and in all of the Ti2–Ti3 pairs at 2.97 Å. That leaves out the Ti atoms with smaller moments. An element's sites are numbered as they come in the structure. The real crystal's pattern can be another.", "It isn't an altermagnet, since a translation takes one spin's atoms to the other's, which makes the two spins' bands the same at every k-point. None of the orders that were searched is one."]}}